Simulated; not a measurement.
{"formula": "CuAlSe2", "space_group": "I-42d", "property": "the gap's shift by zero-point motion and by warming, and its slope", "method": {"name": "the gap with temperature, starting from the crystal as relaxed in r²SCAN", "program": "VASP 6.6.1; our DFT code; the learned potential PET-OMAD; the learned potential PET-MAD", "settings": {"functional": "r2SCAN"}, "run_in": "r²SCAN", "by_quantity": ["band gap: r²SCAN's gap plus its shift to 300 K, by r²SCAN's harmonic phonons, and in part a learned potential's expansion of a structure that it relaxed and DFT didn't", "slope of the gap with temperature, zero-point shift of the gap: r²SCAN's harmonic phonons, and in part a learned potential's expansion of a structure that it relaxed and DFT didn't"], "in_general": "Second-order perturbation theory (Allen, Heine and Cardona, non-adiabatic) shifts the ground state's band edges by PBEsol's or r²SCAN's harmonic phonons, corrected for long polar waves. Thermal expansion comes from a learned potential, which relaxes the crystal itself, and its effect from the ground state's method. Anharmonicity, spin–orbit coupling and excitons are omitted. PBE's zero-point shifts mostly lie within 25% of measured ones (Miglio and others, 2020), and slopes are usually too gentle. A run that names no functional takes r²SCAN where the tool allows that for the crystal, and otherwise PBEsol. In our tests on 15 crystals, r²SCAN's zero-point shifts were 40% over measured ones at the median. PBEsol's shifts are ABINIT's or Quantum ESPRESSO 7.5's, with our own pseudopotentials. r²SCAN's are VASP's, from displaced supercells. Our scripts join the sums and work out α, the expansion, supercells' force constants and, outside ABINIT, the longest waves."}, "caution": "Some of these results are doubtful; see the notes after them.", "values": {"zero-point_shift_of_the_gap_with_r²SCAN's_phonons_in_meV": -82, "shift_of_the_gap_at_300_K_from_the_static_crystal's_with_r²SCAN's_phonons_in_meV": -138, "change_of_the_gap_with_temperature_near_300_K_with_r²SCAN's_phonons_in_meV/K": -0.319, "change_of_the_gap_with_temperature_near_300_K_at_a_fixed_lattice_with_r²SCAN's_phonons_in_meV/K": -0.196, "zero-point_shift_of_the_gap_at_a_fixed_lattice_with_r²SCAN's_phonons_in_meV": -54, "shift_of_the_gap_at_300_K_at_a_fixed_lattice_with_r²SCAN's_phonons_in_meV": -89, "band_gap_at_300_K_with_r²SCAN's_phonons_in_eV": 1.36, "Fröhlich_coupling_α_of_the_more_strongly_coupled_carrier_with_r²SCAN's_phonons": 0.5}, "structure": {"cell": {"a": 5.595, "c": 11.049}, "sites": [["Cu", "4a", 0, 0, 0], ["Al", "4b", 0, 0, 0.5], ["Se", "8d", 0.2526, 0.25, 0.125]], "relaxed_in": "r²SCAN", "starting_structure": "a measured one from the Crystallography Open Database"}, "notes_on_the_results": {"notes": ["The gap with temperature, by the non-adiabatic theory of Allen, Heine and Cardona in VASP, with r²SCAN's electrons and harmonic phonons in the ground state's own cell. Between the ground state's band edges this calculation has a gap of 1.51 eV.", "At a fixed lattice, zero-point motion moves the valence edge (at Γ) by +23 meV and the conduction edge (at Γ) by −31, and so the gap by −54. At 300 K these are +20, −69 and −89 meV.", "For comparison, the long-range field of polar phonons alone would bind a hole by 20 meV (α = 0.5, with ⟨√m⟩² = 0.76 electron masses), and an electron by 9 meV (α = 0.23, with ⟨√m⟩² = 0.15 electron masses). That is Fröhlich's αħω, with ε∞ = 7.0, ε₀ = 8.9 and a mean polar phonon of 41 meV. The Born charges and ε∞ are by perturbation theory in our DFT code, with r²SCAN.", "The phonons' mean energy is 23 meV. The atoms' root mean square displacements along one axis at 0 and 300 K are, in pm: Al 5.2 and 9.6; Cu 5.4 and 13.2; Se 4.2 and 9.5.", "The thermal expansion is by the quasi-harmonic approximation to first order, in the learned potential PET-OMAD, on a structure that the potential relaxed and DFT didn't. Put on the ground state's own cell, it changes the volume by +0.52% at 0 K and +0.92% at 300 K, by which temperature it has changed a by +0.15% and c by +0.61%. In r²SCAN that moves the gap by −28 and −49 meV, with a slope of −0.124 meV/K near 300 K. A second learned potential, PET-MAD, gives its own expansion, likewise of a structure that it relaxed, by which the gap in r²SCAN moves by −28 and −52 meV, with a slope of −0.135 meV/K. Such potentials' expansions are typically 10 to 20% off measurement, and they often err on which axis expands more.", "In all, the gap lies −82 meV from the static crystal's at 0 K, and −138 meV at 300 K. Near 300 K it changes by −0.319 meV/K: −0.196 by vibrations and −0.124 by expansion. With r²SCAN's static gap of 1.50 eV, that leaves 1.36 eV at 300 K.", "The phonons were calculated in one supercell, of 64 atoms and with one wave vector for its electrons, and interpolated to a mesh of 18×18×18, with a correction for longer polar waves. Halving that mesh moves the shifts at 0 and 300 K by 5 and 0 meV, and the slope by 0.02 meV/K. The interpolation has the atoms' dipoles but not their quadrupoles, which overstates the piezoelectric coupling to sound, and can steepen the gap's fall by a few hundredths of a meV/K."], "on_the_method": {"caveats": ["A second learned potential, PET-MAD, gives its own expansion, likewise of a structure that it relaxed, by which the gap in r²SCAN moves by −28 and −52 meV, with a slope of −0.135 meV/K. Such potentials' expansions are typically 10 to 20% off measurement, and they often err on which axis expands more."]}}, "run_times": {"this_calculation": ["Our DFT code, r²SCAN single point, 8 runs (8 atoms): from 9 s (147 k-points) to 35 s (245 k-points) on 4 vCPUs (Intel Xeon), summing to 3.0 min.", "Our DFT code, r²SCAN DFPT permittivity and Born charges with their ground state (8 atoms, 147 k-points, 147-point k-mesh for the density and further k-points of its own for the field's response): 68 s on 16 vCPUs (Intel Xeon).", "The learned potential PET-OMAD, relaxation, and quasi-harmonic phonons in supercells (8-atom unit cell): 1.8 min on 4 vCPUs (AMD EPYC).", "Our DFT code, r²SCAN single point with band energies, 7 runs (8 atoms, 75 k-points): from 9 s (bands at 37 k-points) to 44 s (bands at 40 k-points) on 4 vCPUs (Intel Xeon), summing to 4.3 min.", "The learned potential PET-MAD, relaxation, and quasi-harmonic phonons in supercells (8-atom unit cell): 2.8 min on 4 vCPUs (AMD EPYC)."]}}